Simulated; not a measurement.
{"formula": "Ca2MgSbO6", "space_group": "P2_1/c", "property": "a calculation that gave no result", "of": {"calculation": "the phonons' Boltzmann equation", "settings": {"functional": "r2SCAN", "temperature": 300, "grain": 100}}, "method": {"name": "the phonons' Boltzmann equation, for the crystal as relaxed in r²SCAN", "program": "dft"}, "notes": ["The remaining notes are on the crystal's structure and ground state.", "r²SCAN can give a metal moments that are too large, or that the real one lacks, and can choose the wrong order."], "caution": "The crystal's structure or ground state is in some doubt; see the notes after the results.", "structure": {"cell": {"a": 5.478, "b": 5.64, "c": 9.398, "beta": 124.52}, "sites": [["Ca", "4e", 0.2288, 0.053, 0.7459], ["Mg", "2a", 0, 0, 0], ["Sb", "2d", 0.5, 0, 0.5], ["O", "4e", 0.1646, 0.2001, 0.4531], ["O", "4e", 0.2503, 0.7161, 0.4465], ["O", "4e", 0.3516, 0.0304, 0.2546]], "relaxed_in": "r²SCAN", "starting_structure": "a calculated one from the Alexandria database"}, "ground_state": {"method": "r²SCAN", "program": "dft", "energy_above_hull_meV_per_atom": 75, "magnetic_order": "ferromagnetic", "kind_of_order_is_decided_in_this_method": false}, "notes_on_the_results": {"notes": ["The conductivity isn't settled, since in 2 of the first 2 pairs of displaced supercells the electrons settled with other magnetic moments than the crystal's at rest. The supercells have other k-points and another smearing than the ground state, which can change a metal's moments too.", "The remaining notes are on the crystal's structure and ground state.", "The magnetic order is undecided, since the lowest states are too close to rank with confidence.", "The crystal's carriers and moments are those of holes in its anions' p bands. A functional without exact exchange spreads such holes too far, and so can a hybrid on the same symmetric structure. A real crystal would probably trap them, on single anions or in bonds between two, and not be a magnetic metal."]}, "run_times": {"this_calculation": ["Drawing of randomly displaced supercells: 3 s on 4 vCPUs (AMD EPYC).", "r²SCAN single point, 4 runs (spin-polarised): from 38 s (60 atoms, 36 k-points) to 2.0 min (100 atoms, 18 k-points) on 16 vCPUs (AMD EPYC), summing to 4.5 min.", "Together these used 72 vCPU-minutes."]}}